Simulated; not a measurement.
{"series": "Ions by the loss of X from RhHX2, in the gas", "what_changes": "the ligand X", "about": "These values are gathered from the members' own records, and the series may have further members that aren't given here. A pair of members is compared in the methods that have both. The methods disagree on it if two put it in opposite orders, each by more than any stated margin, and it's otherwise too close to tell if one is within that margin. Signs are counted likewise. A percentage is null where the mean size is within the margin. Agreement between methods doesn't show that they're right.", "quantities": [{"quantity": "the threshold at 0 K of dissociative attachment, with the electron on what is lost, in eV", "methods_and_checks": ["A threshold is the least energy that an electron has to bring for the parts at rest, with no barrier or resonance calculated, and a negative one means that the step gives out energy. Single points in PySCF, in a triple-zeta basis with diffuse functions (quadruple zeta for CCSD(T)), on ωB97X-D3(BJ) structures, with a shared spin–orbit shift and, unless the value is vertical, zero-point energy. A member may never have been made. Each ion has the lowest form that any start reached. Other isomers weren't searched for, and may lie lower. Thresholds of attachment aren't checked against measurements."], "members": [{"member": "e⁻ + RhHF2 → RhHF + F⁻ (X = F)", "ωB97M-V": 0.5, "PBE0-D3(BJ)": 0.7, "r²SCAN-D4": 1.02, "B2GP-PLYP-D3(BJ)": 0.5, "CCSD(T)": 0.62}, {"member": "e⁻ + RhHCl2 → RhHCl + Cl⁻ (X = Cl)", "note": "The methods disagree on the spin of RhHCl2: the singlet is lower in B2GP-PLYP-D3(BJ), by up to 0.03 eV. The relaxed RhHCl2 is taken as the triplet in every method.", "ωB97M-V": -0.74, "PBE0-D3(BJ)": -0.48, "r²SCAN-D4": -0.2, "B2GP-PLYP-D3(BJ)": -0.65, "CCSD(T)": -0.56}, {"member": "e⁻ + RhH(OAc)2 → RhH(OAc) + OAc⁻ (X = OAc, acetato)", "ωB97M-V": 0.89, "PBE0-D3(BJ)": 0.95, "r²SCAN-D4": 1.21, "B2GP-PLYP-D3(BJ)": 0.98}], "agreement": {"margin": 0.05, "all methods": {"on_each_member's_sign": {"agree": 3, "disagree": 0}, "on_each_pair's_order": {"agree": 3, "disagree": 0}}, "PBE0-D3(BJ) against ωB97M-V": {"on_each_member's_sign": {"agree": 3, "disagree": 0}, "on_each_pair's_order": {"agree": 3, "disagree": 0}, "mean_difference": 0.173, "mean_absolute_difference_as_percent_of_the_mean_size": 24.4, "mean_absolute_difference_in_changes_between_members_as_percent_of_their_mean_size": 12.3}, "r²SCAN-D4 against ωB97M-V": {"on_each_member's_sign": {"agree": 3, "disagree": 0}, "on_each_pair's_order": {"agree": 3, "disagree": 0}, "mean_difference": 0.46, "mean_absolute_difference_as_percent_of_the_mean_size": 64.8, "mean_absolute_difference_in_changes_between_members_as_percent_of_their_mean_size": 13.5}, "B2GP-PLYP-D3(BJ) against ωB97M-V": {"on_each_member's_sign": {"agree": 3, "disagree": 0}, "on_each_pair's_order": {"agree": 3, "disagree": 0}, "mean_difference": 0.06, "mean_absolute_difference_as_percent_of_the_mean_size": 8.5, "mean_absolute_difference_in_changes_between_members_as_percent_of_their_mean_size": 5.5}, "CCSD(T) against ωB97M-V": {"on_each_member's_sign": {"agree": 2, "disagree": 0}, "on_each_pair's_order": {"agree": 1, "disagree": 0}, "mean_difference": 0.15, "mean_absolute_difference_as_percent_of_the_mean_size": 24.2, "mean_absolute_difference_in_changes_between_members_as_percent_of_their_mean_size": 4.8}}}, {"quantity": "the threshold at 0 K of dissociative ionisation, in eV", "methods_and_checks": ["A threshold is the least energy that an electron has to bring for the parts at rest, with no barrier or resonance calculated, and a negative one means that the step gives out energy. Single points in PySCF, in a triple-zeta basis with diffuse functions (quadruple zeta for CCSD(T)), on ωB97X-D3(BJ) structures, with a shared spin–orbit shift and, unless the value is vertical, zero-point energy. A member may never have been made. Each ion has the lowest form that any start reached. Other isomers weren't searched for, and may lie lower. The check that follows covers only the members that are marked as within it. On 16 measured thresholds of dissociative ionisation (of halomethanes, three hydrides and three carbonyls), ωB97M-V is off by a mean of 0.25 eV (2.1%), which passes the limit of 3% that was set beforehand, as do its trends."], "members": [{"member": "e⁻ + RhHCl2 → RhHCl⁺ (rearranged) + Cl + 2 e⁻ (X = Cl)", "note": "RhHCl⁺ has 1 stretched or broken Rh–H bond (3.03 Å) and 1 new Cl–H contact at a bonding distance (1.29 Å). So this value isn't comparable with an intact ion's. The methods disagree on the spin of RhHCl2: the singlet is lower in B2GP-PLYP-D3(BJ), by up to 0.03 eV. The relaxed RhHCl2 is taken as the triplet in every method. CCSD(T) is unsure, since its triples move it by 0.63 eV for this value.", "ωB97M-V": 10.71, "PBE0-D3(BJ)": 11.06, "r²SCAN-D4": 11.7, "B2GP-PLYP-D3(BJ)": 10.81, "CCSD(T)": 11.04}, {"member": "e⁻ + RhH(OAc)2 → RhH(OAc)⁺ + OAc + 2 e⁻ (X = OAc, acetato)", "ωB97M-V": 12.03, "PBE0-D3(BJ)": 11.82, "r²SCAN-D4": 11.8, "B2GP-PLYP-D3(BJ)": 11.98}], "agreement": {"margin": 0.05, "all methods": {"on_each_member's_sign": {"agree": 2, "disagree": 0}, "on_each_pair's_order": {"agree": 1, "disagree": 0}}, "PBE0-D3(BJ) against ωB97M-V": {"on_each_member's_sign": {"agree": 2, "disagree": 0}, "on_each_pair's_order": {"agree": 1, "disagree": 0}, "mean_difference": 0.07, "mean_absolute_difference_as_percent_of_the_mean_size": 2.5, "mean_absolute_difference_in_changes_between_members_as_percent_of_their_mean_size": 42.4}, "r²SCAN-D4 against ωB97M-V": {"on_each_member's_sign": {"agree": 2, "disagree": 0}, "on_each_pair's_order": {"agree": 1, "disagree": 0}, "mean_difference": 0.38, "mean_absolute_difference_as_percent_of_the_mean_size": 5.4, "mean_absolute_difference_in_changes_between_members_as_percent_of_their_mean_size": 92.4}, "B2GP-PLYP-D3(BJ) against ωB97M-V": {"on_each_member's_sign": {"agree": 2, "disagree": 0}, "on_each_pair's_order": {"agree": 1, "disagree": 0}, "mean_difference": 0.025, "mean_absolute_difference_as_percent_of_the_mean_size": 0.7, "mean_absolute_difference_in_changes_between_members_as_percent_of_their_mean_size": 11.4}}}, {"quantity": "the threshold at 0 K of dissociative attachment, with the electron on what remains, in eV", "methods_and_checks": ["A threshold is the least energy that an electron has to bring for the parts at rest, with no barrier or resonance calculated, and a negative one means that the step gives out energy. Single points in PySCF, in a triple-zeta basis with diffuse functions (quadruple zeta for CCSD(T)), on ωB97X-D3(BJ) structures, with a shared spin–orbit shift and, unless the value is vertical, zero-point energy. A member may never have been made. Each ion has the lowest form that any start reached. Other isomers weren't searched for, and may lie lower. Thresholds of attachment aren't checked against measurements."], "members": [{"member": "e⁻ + RhHCl2 → RhHCl⁻ + Cl (X = Cl)", "note": "The methods disagree on the spin of RhHCl2: the singlet is lower in B2GP-PLYP-D3(BJ), by up to 0.03 eV. The relaxed RhHCl2 is taken as the triplet in every method.", "ωB97M-V": 0.63, "PBE0-D3(BJ)": 0.86, "r²SCAN-D4": 1.22, "B2GP-PLYP-D3(BJ)": 0.67, "CCSD(T)": 0.76}, {"member": "e⁻ + RhH(OAc)2 → RhH(OAc)⁻ + OAc (X = OAc, acetato)", "ωB97M-V": 2.37, "PBE0-D3(BJ)": 2.21, "r²SCAN-D4": 2.35, "B2GP-PLYP-D3(BJ)": 2.35}], "agreement": {"margin": 0.05, "all methods": {"on_each_member's_sign": {"agree": 2, "disagree": 0}, "on_each_pair's_order": {"agree": 1, "disagree": 0}}, "PBE0-D3(BJ) against ωB97M-V": {"on_each_member's_sign": {"agree": 2, "disagree": 0}, "on_each_pair's_order": {"agree": 1, "disagree": 0}, "mean_difference": 0.035, "mean_absolute_difference_as_percent_of_the_mean_size": 13.0, "mean_absolute_difference_in_changes_between_members_as_percent_of_their_mean_size": 22.4}, "r²SCAN-D4 against ωB97M-V": {"on_each_member's_sign": {"agree": 2, "disagree": 0}, "on_each_pair's_order": {"agree": 1, "disagree": 0}, "mean_difference": 0.285, "mean_absolute_difference_as_percent_of_the_mean_size": 20.3, "mean_absolute_difference_in_changes_between_members_as_percent_of_their_mean_size": 35.1}, "B2GP-PLYP-D3(BJ) against ωB97M-V": {"on_each_member's_sign": {"agree": 2, "disagree": 0}, "on_each_pair's_order": {"agree": 1, "disagree": 0}, "mean_difference": 0.01, "mean_absolute_difference_as_percent_of_the_mean_size": 2.0, "mean_absolute_difference_in_changes_between_members_as_percent_of_their_mean_size": 3.4}}}]}